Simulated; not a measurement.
{"formula": "Cs3RbCu2F9", "space_group": "P-3m1", "property": "magnetic ground state among collinear orders", "method": {"name": "r²SCAN", "program": "dft", "known_error": "On insulators without a U in our tests, it told rightly whether a magnet has a net moment or is an antiferromagnet in 124 of 135, missed measured ordered moments by 0.4 μB on average, and gave an order to 9 of 22 that really have none. Its competing phases and elements may have used any of our builds. Put on one zero, their energies agreed within 0.13 meV per atom in nine of ten, but about one magnetic run in fifty ended in another state."}, "notes": ["The moments are spins alone, and a site's is that within a sphere whose radius is about 0.4 of its atom's shortest bond.", "A label such as F1 counts that element's sites, in the structure's order."], "caution": "Some of these results are doubtful; see the notes after them.", "structure": {"cell": {"a": 6.173, "c": 7.857}, "sites": [["Cs", "1a", 0, 0, 0], ["Cs", "2d", "1/3", "2/3", 0.3322], ["Rb", "1b", 0, 0, 0.5], ["Cu", "2d", "1/3", "2/3", 0.8599], ["F", "3e", 0.5, 0, 0], ["F", "6i", 0.1889, 0.8111, 0.7174]], "relaxed_in": "r²SCAN", "starting_structure": "a calculated one from the Alexandria database"}, "values": {"magnetic_order": "antiferromagnetic", "kind_of_order_is_decided_in_this_method": true, "net_moment_μB_per_formula_unit": 0.0, "site_moments_μB": {"Cu": [0.97, -0.97], "F1": [0.12, -0.12, 0.0], "F2": [0.12, -0.12, 0.06, -0.06]}, "list_of_orders": [{"order": "the ground state's order (spins opposed in 2/3 of the Cu–Cu pairs at 4.20 Å, 1/3 at 6.67 Å and none at 7.47 Å)", "energy_meV_per_magnetic_atom": -25}, {"order": "spins opposed in 2/3 of the Cu–Cu pairs at 4.20 Å, 2/3 at 6.67 Å and none at 7.47 Å", "energy_meV_per_magnetic_atom": -25}, {"order": "spins opposed in 1/3 of the Cu–Cu pairs at 4.20 Å, 2/3 at 6.67 Å and all at 7.47 Å", "energy_meV_per_magnetic_atom": -20}, {"order": "spins opposed in 1/3 of the Cu–Cu pairs at 4.20 Å, 1/3 at 6.67 Å and 2/3 at 7.47 Å", "energy_meV_per_magnetic_atom": -19.3}, {"order": "parallel spins", "energy_meV_per_magnetic_atom": 0}, {"order": "spins opposed in all of the Cu–Cu pairs at 4.20 Å, none at 6.67 Å and all at 7.47 Å", "energy_meV_per_magnetic_atom": 70}]}, "ground_state": {"method": "r²SCAN", "program": "dft", "energy_above_hull_meV_per_atom": 47}, "notes_on_the_results": {"notes": ["By their coarse meshes of k-points, the list's energies can be several meV off.", "Spins are opposed in 2/3 of the Cu–Cu pairs at 4.19 Å. The spins form (101) layers 1.7 to 2.7 Å apart, two up and two down. The pairs that F bridges at over 140° are Cu–F–Cu at 4.19 Å (180°), 2/3 opposed.", "This is the lowest state found from 14 collinear starts. The list's distances and energies, per Cu, are from rougher runs with fewer k-points, on the structure to which parallel spins first relaxed. With the two compared states relaxed and with the full k-points, this state lies 38 meV per Cu below parallel spins. The list leaves out further states, from −18.3 up. In the list, the states at −20, −19.3, 0 and +70 are metals.", "The starting structure's symmetry leaves electrons in a partly filled degenerate level, which this order's lower symmetry splits. Parallel spins weren't found with it split alike, so the difference between the two isn't a coupling of spins alone.", "In its magnetic order, a distortion strains the crystal by up to 2.2% and shifts atoms by up to 0.06 Å, which is averaged out in the structure that is given. Before that averaging, Cu has 6 F at 1.87 to 2.17 Å.", "Without a U, the gap in r²SCAN of a compound with moments on an open d shell can be several times too narrow."]}}